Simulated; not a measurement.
{"formula": "LaV6Sn6", "space_group": "P6/mmm", "property": "magnetic moments under pressure", "method": {"name": "r²SCAN, from cells of slightly less and more volume with the shape and atoms relaxed, at 0 K", "program": "dft", "known_error": "In our tests of r²SCAN on three strongly magnetic metals, the net moment's fall with pressure was within 12% of the measured one in two of them, but three times too small in YFe₂, and in 29 crystals whose d ln m/d ln V was 1 or more, another meta-GGA found no magnetic order in half, and typically differed by a factor of two in the rest."}, "notes": ["r²SCAN can give V, Cr or Mn moments that are too large, or that the real metal lacks, and may then make it far too soft. In one test, on ten metals in which a third or more of the atoms were of those elements and had at least 1 μB, three bulk moduli were 24 to 43% below the measured ones, and the rest within 18%.", "The values leave out spin–orbit coupling.", "The remaining notes are on the crystal's structure and ground state.", "r²SCAN puts grey tin, the reference for Sn, about 0.1 eV per atom too far below white tin, the metal (against the real difference in Mehl et al., arXiv:2010.07168). So a metal's formation energy can be about 0.1 eV too high for each Sn atom, as our fit to measured intermetallics also finds, with a wide scatter. That changes its energy above the hull only where elemental Sn is a competing phase.", "A non-collinear magnetic order, of which none was calculated, may be lower.", "r²SCAN's large moments on V made several metals' volumes over 5% too large in our tests."], "caution": "The crystal's structure or ground state is in some doubt; see the notes after the results.", "values": {"log_moment_slope_with_log_volume": 2.33, "hydrostatic_bulk_modulus_GPa": 78.0}, "structure": {"cell": {"a": 5.693, "c": 9.271}, "sites": [["La", "1a", 0, 0, 0], ["V", "6i", 0.5, 0, 0.2488], ["Sn", "2c", "1/3", "2/3", 0], ["Sn", "2d", "1/3", "2/3", 0.5], ["Sn", "2e", 0, 0, 0.3414]], "relaxed_in": "r²SCAN", "starting_structure": "a guess, made by putting other elements into another crystal's structure, and relaxing or resizing it with learned potentials"}, "ground_state": {"method": "r²SCAN", "program": "dft", "energy_above_hull_meV_per_atom": 24, "magnetic_order": "antiferromagnetic"}, "notes_on_the_results": {"notes": ["With 2% less and more volume (steps of 0.02 in ln V), and the shape and atoms relaxed, in the same magnetic order, the pressure changes by +1.59 and −1.53 GPa, which is a bulk modulus of 78.0 GPa. Each 1% of volume changes a by 0.40% and c by 0.19%.", "The integral of the spin density's size, which is 1.10 μB per atom, changes by −5.06% when squeezed and by +4.24% when stretched, so d ln m/d ln V is 2.33.", "The remaining notes are on the crystal's structure and ground state.", "Only some starts reach its moments, and DFT often gives such a metal moments that the real one lacks, so this one's may not be real.", "In its magnetic order, a distortion strains the crystal by up to 0.2% and shifts atoms by up to 0.08 Å, which is averaged out in the structure that is given."]}, "run_times": {"this_property": ["r²SCAN relaxation in a fixed cell, 8 runs (26 atoms, 168 k-points, spin-polarised): from 2.2 min (3 steps) to 5.2 min (5 steps) on 16 vCPUs (Intel Xeon), summing to 26 min."]}}